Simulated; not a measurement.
{"formula": "MgFe2O4", "space_group": "C2/m", "property": "effective masses", "method": {"name": "r²SCAN+U without spin–orbit coupling or phonons, as the bare bands' conductivity masses, averaged over each edge's carriers at 300 K", "program": "The DFT code and BoltzTraP2 26.3.1"}, "notes": ["A carrier's mass is the harmonic mean over directions.", "The distance to the next band is the least at one k-point, among the states within 0.1 eV of the edge.", "The masses are averaged over magnetic domains.", "The moments are held in their order, which a real crystal may have lost at 300 K. Another order, even of nearly the same energy, can halve or double a heavy mass.", "These masses can depend strongly on the U, and with the same U two codes differed by a quarter in one of our tests. Real carriers in such a crystal may hop as small polarons, which are left out.", "The remaining notes are on the crystal's structure and ground state.", "In our tests on oxides, the gap in r²SCAN with a U missed measured ones by 0.5 eV on average, and was about as often too wide as too narrow.", "r²SCAN+U can choose the wrong magnetic order, or give one to a crystal that really has none."], "caution": "Some of these results are doubtful; see the notes after them.", "structure": {"cell": {"a": 10.798, "b": 2.986, "c": 5.079, "beta": 116.66}, "sites": [["Mg", "2a", 0, 0, 0], ["Fe", "4i", 0.2904, 0, 0.2933], ["O", "4i", 0.1333, 0, 0.4452], ["O", "4i", 0.3611, 0, 0.0053]], "relaxed_in": "r²SCAN+U (U = 2.5 eV on Fe)", "starting_structure": "a calculated one from the Alexandria database"}, "values": {"electron_mass_mₑ": 12, "electron_masses_by_direction_mₑ": {"at 5° from c": 5.8, "at 5° from the normal to the bc plane": 22, "along b": 43}, "electron_density_of_states_mass_mₑ": 17, "effective_density_of_conduction_states_at_300_K_per_cm3": 1.8e+21, "distance_to_the_next_conduction_band_of_its_spin_eV": 0.0, "hole_mass_mₑ": 3.0, "hole_masses_by_direction_mₑ": {"at 13° from [10−1]": 2.3, "at 30° from [101]": 3.1, "along b": 4.4}, "hole_density_of_states_mass_mₑ": 5.4, "effective_density_of_valence_states_at_300_K_per_cm3": 3.1e+20, "distance_to_the_next_valence_band_of_its_spin_eV": 0.16}, "ground_state": {"method": "r²SCAN+U", "program": "dft", "energy_above_hull_meV_per_atom": 101, "magnetic_order": "antiferromagnetic"}, "notes_on_the_results": {"notes": ["The magnetic cell is twice as large as the crystal's primitive cell. That folds the bands, so the next band can be the same one, brought from another wavevector.", "The remaining notes are on the crystal's structure and ground state.", "The crystal lies 101 meV per atom above another structure of this formula, one from the Materials Project in space group P4_122.", "In its magnetic order, a distortion strains the crystal by up to 0.2% and shifts atoms by up to 0.01 Å, which is averaged out in the structure that is given."], "on_the_method": {"known_error": "We have no test on magnets or on bands as narrow as its electrons' and holes', whose masses depend strongly on the functional and the U, and whose real carriers often hop as small polarons."}}, "run_times": {"this_property": ["r²SCAN+U single point with band energies, 6 runs (14 atoms, 320 k-points, spin-polarised): from 16 s (bands at 2 k-points) to 71 s (bands at 320 k-points) on 16 vCPUs (Intel Xeon), summing to 4.0 min.", "BoltzTraP2, band interpolation and Boltzmann transport (14 atoms, 14 bands, 604 irreducible k-points): 18 s on 4 vCPUs (AMD EPYC).", "Together these used 65 vCPU-minutes."]}}